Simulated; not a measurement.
{"formula": "Zn(NH3)CO3", "space_group": "Pna2_1", "property": "lattice thermal conductivity", "of": {"temperature_K": 600}, "method": {"name": "the phonons' Boltzmann equation with three-phonon, four-phonon and isotope scattering, and wave-like tunnelling between branches, on forces from r²SCAN+rVV10", "program": "The DFT code, phono3py 4.13 and FourPhonon 1.3, with our own scripts for the force constants", "known_error": "In our tests near 300 K, some in PBEsol, crystals that were too anharmonic for this method or had imaginary modes came out at 0.3 to 4 times the measured value."}, "notes": ["The crystal is taken as perfectly ordered, and any mixing of its elements on one kind of site, as in a solid solution, would usually lower the conductivity, and greatly if their masses differ widely.", "An element's sites are numbered in the order in which the structure lists them.", "Wavevectors q are in the reciprocal axes of the conventional cell.", "The remaining notes are on the crystal's structure and ground state.", "The gap in r²SCAN+rVV10 is typically 20 to 30% too narrow, by our tests."], "caution": "Some of these results are doubtful; see the notes after them.", "values": {"conductivity_W_per_m_K": null}, "structure": {"cell": {"a": 9.197, "b": 7.544, "c": 5.256}, "sites": [["Zn", "4a", 0.1426, 0.1825, 0], ["C", "4a", 0.122, 0.8616, 0.2578], ["O", "4a", 0.0148, 0.1065, 0.7241], ["O", "4a", 0.1606, 0.7188, 0.3731], ["O", "4a", 0.218, 0.9687, 0.1745], ["N", "4a", 0.0607, 0.3455, 0.2605], ["H", "4a", 0.0446, 0.6304, 0.7112], ["H", "4a", 0.0612, 0.2818, 0.4321], ["H", "4a", 0.11, 0.4654, 0.2861]], "relaxed_in": "r²SCAN+rVV10", "starting_structure": "a calculated one from the Materials Project"}, "ground_state": {"method": "r²SCAN+rVV10", "program": "dft", "energy_above_hull_meV_per_atom": 3, "magnetic_order": "none"}, "notes_on_the_results": {"notes": ["The conductivity isn't settled, since the calculation gives its phonons a mean width of 63.6% of their frequencies, counting none as over 100%, which is too wide for the method, whose limit is 8%. That width may be the method's error, since the crystal has stiff bonds, with phonons up to 3497 cm⁻¹, and where such bonds swing, as in a molecular ion, this method can overstate four-phonon scattering. Without four-phonon scattering, whose calculated rates are unsure once they are so high, the mean width would be 7.1%. The fitted force constants give no imaginary phonon.", "The mesh of phonons is too coarse for it. The solution itself came to 2.49 W/(m K), as a mean over directions. That and the figures below may be far off, and count as no values. In our tests, crystals that were too anharmonic mostly came out at 0.4 to 0.9 times their measured conductivities, but CuI at 4 times. The force constants were fitted to the forces in 70 randomly displaced supercells, with Born charges found by perturbation theory with r²SCAN.", "By direction, the solution came to 2.94 W/(m K) along a, 2.60 along b and 1.94 along c.", "The heat capacity is 2.87 MJ/(m³ K). In displacements as large as classical thermal motion's, the cubic forces are 21% of the harmonic ones. The strongest bonds set that figure, which says little of a loosely held atom. Over all the modes, most of which carry little heat, the phonons' widths are on average 63.6% of their frequencies, and would be 7.1% without four-phonon scattering. Four-phonon collisions make 70% of the scattering of those that carry the heat.", "Half of the heat is carried by phonons below 28 cm⁻¹, and nine tenths below 97, in a spectrum that reaches 3497 and whose widest gap runs from 1667 to 3366. Half is carried by free paths of over 2.4 nm, in modes that hold 0.23% of the heat capacity. Half is carried by phonons that are faster than 1.9 km/s, and half by those that live longer than 1.0 ps. These medians follow whichever modes still carry the heat, so more scattering can raise them.", "By frequency, in steps of 50 cm⁻¹ from zero, the shares of the heat are 80, 10, 3, 1, 0, 0 and 1%, with 4% above 350. By branch, counted from the lowest at each wavevector, the first 6 carry 31, 31, 18, 1, 1 and 3%, and the other 102 together 16%.", "These are the 8 modes with the largest shares of the heat on this mesh of 175 wavevectors, each with its number of equivalent wavevectors, its frequency, speed and lifetime, and their joint share: branch 2 at q = (1/5, 0, 0), ×2, 17 cm⁻¹, 2.1 km/s, 6.8 ps, 8.2%; branch 3 at q = (1/5, 0, 0), ×2, 28 cm⁻¹, 3.5 km/s, 2.4 ps, 8.1%; branch 1 at q = (1/5, 0, 0), ×2, 14 cm⁻¹, 1.8 km/s, 8.4 ps, 7.2%; branch 1 at q = (0, 0, 1/7), ×2, 19 cm⁻¹, 2.1 km/s, 3.6 ps, 5.6%; branch 3 at q = (0, 1/5, 0), ×2, 41 cm⁻¹, 4.1 km/s, 0.80 ps, 4.7%; branch 2 at q = (0, 1/5, 1/7), ×4, 24 cm⁻¹, 1.9 km/s, 2.1 ps, 4.3%; branch 2 at q = (1/5, 0, 1/7), ×4, 26 cm⁻¹, 2.2 km/s, 1.6 ps, 4.3%; branch 2 at q = (1/5, 1/5, 1/7), ×8, 32 cm⁻¹, 1.8 km/s, 0.90 ps, 3.0%. The modes nearest Γ also stand for the longer waves that the mesh misses, so their shares, and those of the lowest frequencies, depend on the mesh. The four-phonon rates are sampled at random, so the lifetime and share of a mode that is scattered mostly that way can be far off.", "It would be 13% higher without four-phonon scattering, the same with one isotope of each element, and the same by relaxation times. Tunnelling between modes gives 97% of it, or 2.4 W/(m K), which is left out of the shares of the heat above. In grains of 100 nm, whose walls scatter every phonon, it is 2.49 W/(m K), or 100% as much. That includes 2.4 W/(m K) of tunnelling, which was calculated again with the walls' scattering added to the modes' widths. Of the heat in those grains, tunnelling aside, half is carried below 28 cm⁻¹ and nine tenths below 102, and the lowest three branches carry 78%. With tunnelling, the conductivity within such a grain is 2.93 W/(m K) along a, 2.60 along b and 1.94 along c. Tunnelling isn't calculated again for the mean values without four-phonon scattering and with one isotope of each element, but is held at 2.4 W/(m K).", "By the fitted force constants, the lowest optical mode at Γ is 44 cm⁻¹, with 52% of its kinetic energy on Zn, 29% on O (16% on O2) and 14% on N; and the lowest mode of the waves that double the cell, at q = (1/2, 0, 0), is 30 cm⁻¹, with 50% of its kinetic energy on Zn and 33% on O (12% on O1 and 11% on O3). Under 40 cm⁻¹ the fit can be off by tens of cm⁻¹, and can hide a weak instability. A mode can be low because its atoms are heavy, so these shares needn't show which atom is held most loosely.", "At 600 K its phonons are strongly damped. Heat then also shifts their frequencies, which is left out, and can change the value by a third or more. The widths and the four-phonon share may be too high, and the conductivity too low, since the crystal has stiff bonds, with phonons up to 3497 cm⁻¹, and where such bonds swing, as in a molecular ion, this method can overstate four-phonon scattering. Hydrogen's zero-point motion is large, and its effect on the force constants is left out. In our test, r²SCAN gave LiH 1.5 times its measured conductivity, and NaH 3 times a pressed pellet's.", "A separate calculation of its harmonic spectrum, by frozen waves, found no imaginary mode at its own wavevectors."]}, "run_times": {"this_property": ["Drawing of randomly displaced supercells: 7 s on 4 vCPUs (AMD EPYC).", "r²SCAN+rVV10 single point, 74 runs: from 5 s (108 atoms, 4 k-points) to 27 s (180 atoms, 6 k-points) on 16 vCPUs, summing to 16 min.", "r²SCAN DFPT permittivity and Born charges with their ground state (36 atoms, 45 k-points, further k-points of its own for the field's response): 20 s on 16 vCPUs (AMD EPYC).", "phono3py and FourPhonon, phonon Boltzmann transport with three-phonon scattering and randomly sampled four-phonon processes, after a fit of force constants to given forces (36 atoms, 175 three-phonon q-points): 8.6 min on 16 vCPUs (AMD EPYC).", "Together these used 6.7 vCPU-hours."]}}